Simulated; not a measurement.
{"material": "amorphous Zn₃₆Sn₃₀Ga₂₉In₅ oxide", "nominal_atomic_percent": {"Ga": 11.74, "In": 2.02, "O": 59.51, "Sn": 12.15, "Zn": 14.57}, "how_its_cells_were_made": "The learned potential PET-MAD-S 1.6 cooled 6 melts of about 102 atoms (starting temperature 3400 to 3900 K) at 75 to 85 K/ps, with its pressure corrected to DFT's, to 45% of their starting temperature, and then to 300 K in a few ps. VASP, in r²SCAN+rVV10 without spin, then relaxed each glass's atoms and volume at 0 K. Springs kept the hot anions from pairing. So fast a quench leaves more disorder than a real glass has, and the composition may really crystallise or unmix.", "cell": "Number 1 of 6. One cell's values scatter about the glass's.", "atoms_in_the_cell": {"Ga": 12, "In": 2, "O": 60, "Sn": 12, "Zn": 15}, "structure": {"method": "A learned potential's quench, last relaxed in r²SCAN+rVV10 by our DFT code.", "cubic_cell_side_angstrom": 10.791, "positions_angstrom": {"Ga": [[9.34, 10.19, 1.17], [5.84, 8.5, 2.5], [0.09, 7.53, 1.69], [2.88, 9.03, 2.86], [6.83, 0.23, 6.26], [10.38, 10.47, 8.85], [4.43, 10.34, 0.86], [3.88, 1.83, 10.22], [2.54, 1.91, 2.62], [9.93, 4.2, 5.01], [3.88, 6.84, 4.96], [4.47, 6.86, 9.35]], "In": [[8.05, 5.76, 2.44], [2.11, 3.6, 5.19]], "O": [[7.18, 9.57, 3.27], [7.72, 9.42, 5.94], [6.58, 4.06, 8.12], [0.42, 9.12, 7.87], [2.42, 9.85, 4.39], [3.58, 1.5, 1.24], [1.97, 0.43, 6.53], [5.37, 0.42, 5.22], [1.73, 7.4, 2.62], [8.64, 10.22, 8.4], [6.38, 1.12, 7.81], [6.12, 6.18, 9.91], [2.34, 7.51, 5.78], [1.05, 6.29, 8.77], [3.24, 5.24, 4.18], [5.28, 0.59, 10.41], [3.06, 2.93, 6.94], [8.02, 1.54, 5.65], [5.21, 8.65, 0.65], [4.23, 7.51, 3.14], [1.23, 3.47, 9.17], [8.63, 7.14, 9.72], [4.41, 3.49, 9.72], [8.23, 7.01, 4.23], [0.68, 4.91, 6.08], [7.78, 9.83, 0.32], [7.98, 1.76, 10.38], [9.27, 3.29, 3.18], [8.37, 4.45, 5.85], [6.53, 5.09, 3.71], [7.41, 4.32, 0.92], [1.12, 0.69, 2.44], [1.72, 4.87, 1.18], [0.5, 8.17, 0.05], [3.6, 2.32, 4.1], [2.45, 0.89, 9.64], [9.36, 4.28, 8.73], [3.43, 6.38, 0.1], [1.27, 3.14, 3.19], [4.51, 4.39, 1.95], [3.42, 8.26, 8.87], [9.84, 8.89, 2.43], [10.5, 0.0, 10.66], [10.56, 1.4, 8.17], [9.85, 6.01, 1.37], [10.07, 2.97, 0.78], [2.69, 9.6, 1.05], [10.18, 10.69, 4.88], [5.41, 6.97, 5.82], [3.84, 5.7, 8.02], [8.96, 0.81, 2.33], [7.78, 6.67, 7.25], [6.43, 2.2, 2.73], [10.62, 5.4, 3.75], [10.52, 8.18, 5.22], [10.77, 2.51, 5.31], [6.38, 9.0, 8.94], [7.01, 7.29, 1.66], [4.65, 10.08, 2.71], [5.52, 3.83, 5.76]], "Sn": [[8.12, 2.5, 1.44], [7.83, 5.46, 8.84], [3.18, 5.9, 2.11], [6.99, 8.05, 10.6], [5.24, 3.56, 3.7], [4.62, 3.92, 7.67], [0.03, 4.33, 2.02], [8.83, 8.95, 4.31], [10.42, 1.48, 3.57], [7.06, 0.21, 9.47], [7.06, 5.96, 5.49], [1.02, 9.59, 5.87]], "Zn": [[1.49, 0.32, 0.46], [7.79, 8.55, 7.64], [10.48, 7.53, 9.22], [3.54, 0.46, 5.46], [2.06, 4.99, 10.02], [2.34, 7.16, 7.66], [1.77, 1.81, 8.05], [6.14, 0.43, 3.46], [9.69, 1.26, 6.49], [10.12, 2.7, 9.67], [7.27, 2.97, 6.64], [2.35, 8.26, 10.44], [0.31, 4.68, 7.94], [5.57, 4.43, 0.28], [0.78, 6.6, 4.91]]}}, "density": {"method": "The volume that VASP's r²SCAN+rVV10 gave after the learned potential's quench.", "known_error": "It was 4% from the measured density (root mean square) in 45 oxide glasses and dense films.", "g_per_cm3": 5.86}, "thermal_conductivity": {"method": "Calculated by the harmonic theory of Allen and Feldman, in r²SCAN+rVV10 without spin, by our plane-wave PAW DFT code. That relaxed the cell's atoms again at its volume, to 0.003 eV/Å, and found its force constants by perturbation theory, at 500 eV and Γ. They were interpolated to 4×4×4 wavevectors, with the long-ranged forces of the Born charges. A mode's diffusivity sums its couplings to the others by the heat flux, and we gave that sum's delta function a Gaussian's standard deviation of 1 meV, which is four spacings of the lower half of the modes. The modes have Bose–Einstein statistics, and the structure is frozen at every temperature. Anharmonicity, the long free paths of sound waves, any electrons' heat and a film's interfaces are left out.", "known_error": "It usually reads low, and it failed its check on films. For about 55 bulk oxide glasses at room temperature, it gave a median 0.8 of the measured value, and 0.65 to 1.1 for eight in ten. About a quarter of those were measured as diffusivities, which we multiplied by our own heat capacities. For 19 oxide and nitride films the median was 0.8 too, but that range was 0.5 to 1.6, and it predicted the changes between one laboratory's films no better than assuming none. In–Zn and In–Ga–Zn oxides read 0.45 to 0.75, and no oxide of Hf or Zr could be checked. Other temperatures are nearly unchecked, and the cold values can be much lower still, as Si₃N₄'s was at 100 K.", "at_300_k_w_per_m_k": 0.802, "along_x_y_and_z_at_300_k_w_per_m_k": [0.861, 0.725, 0.821], "by_temperature_w_per_m_k": {"100 K": 0.465, "150 K": 0.603, "200 K": 0.695, "250 K": 0.758, "300 K": 0.802, "400 K": 0.856, "500 K": 0.886, "600 K": 0.903}}, "dielectric_response": {"method": "Perturbation theory in r²SCAN+rVV10 by our DFT code, on a shifted 2×2×2 mesh, with the ions' part from the harmonic modes at Γ. One soft mode can dominate that part in a cell.", "known_error": "These weren't themselves checked against measurements. In 356 oxide cells both constants were a median 2% above those of a method in VASP, whose static constant erred by about 25% against measured oxides. That one was 1.6 to 1.8 times too high for five of nine films with much La or Zr, and only 0.4 to 0.6 of the four highest measured constants, those of Nb₂O₅, SrTa₂O₆, LaLuO₃ and a bismuth borate.", "electronic_dielectric_constant": 4.07, "static_dielectric_constant": 14.4, "mean_born_charges_e": {"Ga": 2.89, "In": 3.31, "O": -2.02, "Sn": 4.0, "Zn": 2.15}}, "run_times": ["r²SCAN+rVV10 relaxation, perturbation theory with a field and Allen–Feldman sums in our DFT code (101 atoms): 730 s on 16 vCPUs (AMD EPYC)."]}